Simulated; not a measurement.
{"formula": "PaPd6Cu", "space_group": "P4/mmm", "property": "electric field gradients and quadrupole couplings", "method": {"name": "r²SCAN", "program": "our DFT code", "known_error": "In our tests on 74 crystals, 83 quadrupole couplings of various elements lay typically 10% from the measured ones, and within 25% four times in five, though small ones can be far off."}, "notes": ["The gradients are for atoms at rest. Vzz is the tensor's principal value of largest size. A coupling is the size of eQVzz/h, for the isotope's tabulated quadrupole moment Q (Stone, IAEA, INDC(NDS)-0833, 2021). A site's number counts its element's sites in the structure's order.", "Spin–orbit coupling is left out, which can move the gradients at and beside Pa. In our tests it moved some heavy elements' by next to nothing, and Bi's in Bi₂Se₃ by over half.", "The remaining notes are on the crystal's structure and ground state.", "Few compounds of Pa have been made, so a missing competing phase is likelier than usual.", "DFT can miss strong correlation in the 5f bands of protactinium, so the real states at the Fermi level may be quite different."], "caution": "Some of these results are doubtful; see the notes after them.", "values": {"sites": {"Pa": {"Vzz_1e21_V_per_m2": null}, "Pd1": {"Vzz_1e21_V_per_m2": 21.4, "asymmetry": 0.16, "isotope": "105Pd", "quadrupole_coupling_size_MHz": 342, "highest_NQR_line_MHz": 102}, "Pd2": {"Vzz_1e21_V_per_m2": -10.5, "asymmetry": 0.15, "isotope": "105Pd", "quadrupole_coupling_size_MHz": 168, "highest_NQR_line_MHz": 50.2}, "Cu": {"Vzz_1e21_V_per_m2": 0.17, "asymmetry": 0.0, "Vzz_axis": "along c", "isotope": "63Cu", "quadrupole_coupling_size_MHz": 0.929, "highest_NQR_line_MHz": 0.464}}}, "structure": {"cell": {"a": 5.638, "c": 3.979}, "sites": [["Pa", "1a", 0, 0, 0], ["Pd", "2f", 0, 0.5, 0], ["Pd", "4k", 0.255, 0.255, 0.5], ["Cu", "1c", 0.5, 0.5, 0]], "relaxed_in": "r²SCAN", "starting_structure": "a calculated one from the Alexandria database"}, "ground_state": {"method": "r²SCAN", "program": "our DFT code", "energy_above_hull_meV_per_atom": 0, "magnetic_order": "none"}, "notes_on_the_results": {"notes": ["In 10²¹ V/m², Vzz comes out as −12.2 (asymmetry 0.00) at Pa. That isn't given as a value, since the f shell may be partly filled, and this calculation can't be relied on for which of its orbitals are filled.", "At Cu, a coarser mesh of k-points changes the gradient by 11%.", "By Löwdin's projections, Cu's d orbitals hold 9.80 electrons, and dxy + dx²−y² − (dxz + dyz)/2 − dz² is −0.01, with z along the axis of Vzz. These counts move charge from anions to cations, so they compare only between sites with like neighbours, and to about 0.03 electron. A positive imbalance makes Vzz more positive, but uneven p orbitals, which aren't counted, often outweigh it.", "The gradient at Pd1 and Pd2 is what is left of large parts that cancel. In our repeats of gradients over 0.3 × 10²¹ V/m² that passed our other checks, our DFT code's and VASP's sizes differed by over a quarter at 3 of 36 sites of Pd and 12 of 55 of Pt.", "At Pd1 and Pd2, a coarser mesh of k-points may change the gradient by up to a quarter, or by 0.04 × 10²¹ V/m² where it is small."]}, "run_times": {"this_property": ["Our DFT code, r²SCAN single point with electric field gradients (8 atoms, 3,146 k-points): 60 s on 16 vCPUs (Intel Xeon).", "Our DFT code, r²SCAN single point with electric field gradients (8 atoms, 1,408 k-points): 71 s on 4 vCPUs (Intel Xeon).", "Our DFT code, r²SCAN single point (8 atoms, 686 k-points): 56 s on 4 vCPUs (Intel Xeon).", "Together these used 24 vCPU-minutes."]}}